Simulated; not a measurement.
{"formula": "Rb3YPu2Te6", "space_group": "C2/m", "property": "band gap", "method": {"name": "HSE06, without phonons or spin–orbit coupling", "program": "dft", "known_error": "We have no test on such magnets, and in our tests on four magnetic dioxides of actinides HSE06 missed the measured gap by 0.3 eV on average."}, "notes": ["Whether the gap is direct is judged in the zone of the magnetic cell, which is twice as large as the crystal's primitive cell and folds its bands.", "Spin–orbit coupling, which is left out, splits a partly filled f shell, and may change this gap markedly.", "The remaining notes are on the crystal's structure and ground state.", "A partly filled 5f shell has several states in r²SCAN, and a calculation can end in one that is up to 0.1 eV per atom above the lowest, with another gap and another ranking of the magnetic orders.", "r²SCAN+rVV10 can choose the wrong magnetic order, or give one to a crystal that really has none."], "caution": "The crystal's structure or ground state is in some doubt; see the notes after the results.", "structure": {"cell": {"a": 7.919, "b": 13.733, "c": 8.79, "beta": 107.45}, "sites": [["Rb", "2a", 0, 0, 0], ["Rb", "4g", 0, 0.3317, 0], ["Y", "2d", 0, 0.5, 0.5], ["Pu", "4h", 0, 0.1664, 0.5], ["Te", "4i", 0.2402, 0, 0.704], ["Te", "8j", 0.2319, 0.3359, 0.7029]], "relaxed_in": "r²SCAN+rVV10", "starting_structure": "a calculated one from the Alexandria database"}, "values": {"band_gap_eV": 1.96, "gap_type": "direct", "least_direct_gap_eV": 1.96, "band_gap_with_spin_orbit_eV": null}, "ground_state": {"method": "r²SCAN+rVV10", "program": "dft", "energy_above_hull_meV_per_atom": 0, "band_gap_eV": 0.69, "band_gap_with_spin_orbit_eV": 0.67, "magnetic_order": "antiferromagnetic", "kind_of_order_is_decided_in_this_method": false}, "notes_on_the_results": {"notes": ["HSE06 with spin–orbit coupling isn't set up here for magnets. The change that the coupling makes in r²SCAN+rVV10 would leave a gap of 1.93 eV, but what it does to this partly filled shell there needn't hold in HSE06.", "The remaining notes are on the crystal's structure and ground state.", "The ground state's moments on plutonium are the spins alone, without the orbital moments that spin–orbit coupling brings. The real moments on plutonium, and their order, may be quite different, or they may vanish.", "In its magnetic order, a distortion strains the crystal by up to 0.5%, which is averaged out in the structure that is given.", "The ground state's band edges weren't searched for again with spin–orbit coupling, so its gap with that may be too wide."]}, "run_times": {"this_property": ["HSE06 single point with band energies, 2 runs (24 atoms, 8 k-points, bands at 4 k-points, spin-polarised): 76 min to 2.8 h each on 32 vCPUs (Intel Xeon).", "PBEsol+U single point, 2 runs (24 atoms, 4 k-points, spin-polarised): 23 s to 11 min each on 4 vCPUs (Intel Xeon).", "PBEsol+U search for the lowest filling of the orbitals (24 atoms, 4 k-points, spin-polarised, light settings): 8.7 min on 4 vCPUs (Intel Xeon).", "Together these used 133 vCPU-hours."]}}